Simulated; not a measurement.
{"formula": "ZrPd", "space_group": "Pm-3m", "property": "surface energy and work function", "of": {"face": "(1 1 0)", "termination": "ZrPd, with ZrPd at 2.36 Å beneath it as cut"}, "method": {"name": "r²SCAN on a slab", "program": "dft", "known_error": "In our r²SCAN tests, work functions were 0.2 eV too low on average and up to 0.7 (37 faces of 16 crystals), and five elements' mean surface energies within 21% of measurement; compounds' are untested."}, "notes": ["The surface stress is rough: in our test on one face of a metal, it went from 0.8 to 1.9 N/m with the mesh and the thickness.", "The cut breaks 25.4 Zr–Pd (2.89 Å), 12.7 Pd–Pd (3.34 Å) and 12.7 Zr–Zr (3.34 Å) bonds per nm², for the two new faces together.", "The slab is bare and stoichiometric. A learned potential (PET-OMat) chose its cut and starting positions, from which r²SCAN relaxed it, with its middle held. A reconstruction may have been missed, and no other thickness was tried.", "The remaining notes are on the crystal's structure and ground state.", "A real form can lie above another if it is made at high pressure or temperature. DFT can also misrank two forms, as r²SCAN puts rutile above anatase, and hcp Co above bcc."], "structure": {"cell": {"a": 3.338}, "sites": [["Zr", "1a", 0, 0, 0], ["Pd", "1b", 0.5, 0.5, 0.5]], "relaxed_in": "r²SCAN", "starting_structure": "a calculated one from the Materials Project", "slab": {"atoms": 14, "thickness_A": 16.5, "surface_cell": {"a": 3.34, "b": 4.72, "gamma": 90.0}}}, "values": {"surface_energy_J_per_m2": 1.46, "work_function_eV": 3.72, "tensile_surface_stress_averaged_over_directions_N_per_m": 3.4, "outer_atoms_move_out_from_slab_middle_A": {"Zr": 0.12, "Pd": -0.21}}, "ground_state": {"method": "r²SCAN", "program": "dft", "energy_above_hull_meV_per_atom": 103, "magnetic_order": "none"}, "notes_on_the_results": {"notes": ["The remaining notes are on the crystal's structure and ground state.", "The crystal lies 103 meV per atom above another structure of this formula, one from the Materials Project in space group Cmcm."]}, "run_times": {"this_property": ["The learned potential PET-OMat, first guess at the structure, which DFT may not use (2 atoms): 11 s on 4 vCPUs (AMD EPYC).", "The learned potential PET-OMat, screening and relaxations of candidate slabs, 3 runs (at most 112 atoms): from 24 s (1 face) to 88 s (7 faces) on 16 vCPUs (AMD EPYC), summing to 2.4 min.", "r²SCAN relaxation in a fixed cell, 2 runs (cell with vacuum): 60 s (14 atoms, 88 k-points, 5 steps) and 94 s (16 atoms, 64 k-points, 6 steps) on 4 vCPUs (Intel Xeon).", "r²SCAN single point, 4 runs: from 12 s (2 atoms, 4,896 k-points) to 69 s (14 atoms, 204 k-points, cell with vacuum) on 4 vCPUs, summing to 2.4 min.", "r²SCAN relaxation in a fixed cell, 3 runs (cell with vacuum): from 14 s (10 atoms, 121 k-points, 6 steps) to 46 s (32 atoms, 40 k-points, 5 steps) on 16 vCPUs (AMD EPYC), summing to 80 s.", "r²SCAN single point, 4 runs: from 11 s (2 atoms, 5,780 k-points) to 52 s (4 atoms, 2,856 k-points) on 4 vCPUs (AMD EPYC), summing to 1.8 min.", "r²SCAN single point, 2 runs (cell with vacuum): 19 s (20 atoms, 144 k-points) and 51 s (32 atoms, 84 k-points) on 16 vCPUs (AMD EPYC).", "Together these used 1.8 vCPU-hours.", "These runs were for 5 cuts of its faces together."]}}